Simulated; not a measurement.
{"formula": "Ti2SnO6", "space_group": "P-31m", "property": "Raman spectrum", "method": {"name": "harmonic modes at Γ, from force constants, Born charges and Raman tensors by perturbation theory in r²SCAN, with Placzek's formula for a powder's areas at 532 nm and 300 K, off resonance", "program": "The DFT code, with our own scripts for the modes, their symmetries and their areas", "known_error": "In our tests on 40 insulators, half of 110 measured Raman lines were met within 1.4%, and nine in ten within 7%; none of those crystals had an imaginary mode at Γ."}, "notes": ["Strongest means of largest area. Widths aren't calculated, and a narrow line may stand taller.", "Only a few kinds of bond are examined in naming a mode's motion, so it may also stretch others.", "The values leave out spin–orbit coupling.", "The remaining notes are on the crystal's structure and ground state.", "The gap in r²SCAN is typically 20 to 30% too narrow, by our tests."], "caution": "Some of these results are doubtful; see the notes after them.", "structure": {"cell": {"a": 5.012, "c": 4.449}, "sites": [["Ti", "2c", "1/3", "2/3", 0], ["Sn", "1b", 0, 0, 0.5], ["O", "6k", 0.3435, 0, 0.2356]], "relaxed_in": "r²SCAN", "starting_structure": "a calculated one from the Alexandria database"}, "values": {"lines_allowed_by_symmetry": 6, "strongest_line_cm-1": null, "strongest_line_percent_of_area": null, "strongest_line_efficiency_1e-9_per_cm_per_sr": null, "total_efficiency_1e-9_per_cm_per_sr": null, "lines": [{"frequency_cm-1": 298, "symmetry": "Eg", "area_percent_of_strongest": null, "kinetic_energy_and_motion": "O 91%"}, {"frequency_cm-1": 428, "symmetry": "Eg", "area_percent_of_strongest": null, "kinetic_energy_and_motion": "Ti 89%"}, {"frequency_cm-1": 447, "symmetry": "A1g", "area_percent_of_strongest": null, "kinetic_energy_and_motion": "O 100%"}, {"frequency_cm-1": 466, "symmetry": "Eg", "area_percent_of_strongest": null, "kinetic_energy_and_motion": "O 99%; stretches Ti–O"}, {"frequency_cm-1": 557, "symmetry": "Eg", "area_percent_of_strongest": null, "kinetic_energy_and_motion": "O 100%; stretches Sn–O and Ti–O"}, {"frequency_cm-1": 743, "symmetry": "A1g", "area_percent_of_strongest": null, "kinetic_energy_and_motion": "O 100%; stretches Sn–O and Ti–O"}], "optical_modes_by_where_symmetry_allows_them": {"Raman": "2A1g + 4Eg", "infrared": "3A2u + 4Eu", "neither Raman nor infrared": "A1u + 2A2g"}, "mean_electronic_permittivity": 5.65}, "ground_state": {"method": "r²SCAN", "program": "dft", "energy_above_hull_meV_per_atom": 45, "magnetic_order": "none"}, "notes_on_the_results": {"notes": ["By the unsettled areas, the line of largest area, at 466 cm⁻¹ and of symmetry Eg, has an efficiency of 411 × 10⁻⁹ per cm and steradian, and 31% of the area of all the lines. Together, they have 1332 × 10⁻⁹ per cm and steradian.", "The line at 557 cm⁻¹ is 84% as strong as the strongest, so a small error could make them change places.", "No strongest line or area counts as a value, since the structure is unstable as calculated.", "With a least direct gap of only 2.86 eV in r²SCAN, the Raman strengths are rough, and in our test a gap of 1.2 eV gave ZnO the wrong strongest line. They grow fast as a gap narrows, so any error in the gap shows in them, and a laser of 2.33 eV that is near the real gap, or above it, gives other strengths, by resonance.", "An imaginary frequency means that in r²SCAN the crystal would distort along that vibration. Moving the atoms along the vibration at 28i cm⁻¹ would lower the space group to P-3.", "An imaginary mode, A2g at 28i cm⁻¹, isn't Raman-active, and so isn't among the lines.", "Its harmonic spectrum, by frozen waves, has a mode of 27i cm⁻¹ at Γ, so the crystal may distort at 0 K, and all of this is for the undistorted structure."]}, "run_times": {"this_property": ["r²SCAN DFPT Γ-point phonons, permittivity and Born charges with their ground state (9 atoms, 150 k-points, further k-points of its own for the field's response): 42 s on 4 vCPUs (Intel Xeon 6975P-C).", "r²SCAN DFPT Raman tensors and χ⁽²⁾ with their ground state (9 atoms, 5×5×5 k-mesh, further k-points of its own for the field's response): 35 s on 16 vCPUs (Intel Xeon).", "Together these used 12 vCPU-minutes."]}}